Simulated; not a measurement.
{"formula": "ZnGa", "space_group": "P4/mmm", "property": "orbital make-up of the electronic states", "method": {"name": "r²SCAN, with Löwdin's projections of the states", "program": "our DFT code", "known_error": "In our tests on 61 crystals, our DFT code and VASP agreed within 0.05 eV on a centre and 1 point on a share nine times in ten, but another choice of orbitals often changes a share by 10 to 60% of itself, and typically moves a centre by 0.1 eV, or by 0.3 for an early metal's d and 0.7 for a metal's p."}, "notes": ["Our DFT code projects the states on free atoms' orbitals, made orthogonal by Löwdin's method, and our own script averages over energy, so counts and shares are approximate.", "A shell's centre is the mean energy of the middle 80% of its filled states, over all its element's atoms, and its marks are the means around their 10% and 90% points. Its count includes its share of the bonds, so a formally empty shell has one too.", "In our tests against measurement (in arXiv:1505.05245 and arXiv:2007.11150), r²SCAN put the d states of Zn and Cd 1.6 to 3.2 eV too high.", "Energies are from the Fermi level, and states are counted down to −17 eV. A shell may have gaps between its marks, so its centre is a mean and needn't be a level. Weight in a distant band can pull a mark far out, and the centre too.", "Densities of states are of both spins, and are converged to about 5%, except beside narrow peaks and in dips. Those at the Fermi level are averaged over about 0.1 eV, so beside a steep edge they take in its tail.", "The rest of the states lies in shells that aren't named, such as most elements' outer s, or in no orbital, as between the atoms. Most metals' empty p shells aren't projected on, so their neighbours' counts and shares take in part of that weight."], "values": {"filled_shells": {"Zn 3d": {"electrons_per_atom": 10.0, "centre_eV": -7.9, "lower_mark_eV": -8.3, "upper_mark_eV": -7.5}, "Ga 4s": {"electrons_per_atom": 1.4, "centre_eV": -6.18, "lower_mark_eV": -10.4, "upper_mark_eV": -1.4}, "Ga 4p": {"electrons_per_atom": 2.6, "centre_eV": -4.38, "lower_mark_eV": -9.1, "upper_mark_eV": -0.8}}, "states_at_the_fermi_level_per_eV_per_atom": 0.31, "mean_states_per_eV_per_atom_in_ranges_from_the_fermi_level": {"−1.5 to 0 eV": 0.29, "−0.3 to 0 eV": 0.31, "0 to 0.3 eV": 0.33, "0 to 1.5 eV": 0.32}, "shares_at_the_fermi_level_percent": {"Ga 4p": 49, "Ga 4s": 19, "Zn 3d": 2, "the rest": 30}, "states_at_the_fermi_level_per_eV_per_atom_of_its_element": {"Zn 3d": 0.012, "Ga 4s": 0.12, "Ga 4p": 0.31}}, "structure": {"cell": {"a": 2.834, "c": 3.949}, "sites": [["Zn", "1a", 0, 0, 0], ["Ga", "1d", 0.5, 0.5, 0.5]], "relaxed_in": "r²SCAN", "starting_structure": "a calculated one from the Alexandria database"}, "ground_state": {"method": "r²SCAN", "program": "our DFT code", "energy_above_hull_meV_per_atom": 104, "magnetic_order": "none"}, "notes_on_the_results": {"notes": ["Within 1.5 eV of the Fermi level the density of states, per eV and atom and averaged over about 0.1 eV, is highest (0.34) at the upper end of that range. Within 1.5 eV of the Fermi level it is lowest (0.27) at −0.75 eV.", "The remaining notes are on the crystal's structure and ground state.", "Another structure of this formula, one from Alexandria in space group Cmcm, lies 54 meV per atom below the crystal."]}, "run_times": {"this_property": ["Our DFT code, r²SCAN single point with density of states (2 atoms, 1,296 k-points, 8,993-point k-mesh for the density of states): 14 s on 4 vCPUs (Intel Xeon)."]}}